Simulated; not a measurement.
{"formula": "YMnRhSi2", "space_group": "I-4m2", "property": "relaxed structure and formation energy", "method": {"name": "r²SCAN", "program": "dft", "known_error": "On magnetic metals in our tests, it missed measured formation enthalpies by 0.08 eV per atom and volumes by 2% on average. Its competing phases and elements may have used any of our builds. Put on one zero, their energies agreed within 0.13 meV per atom in nine of ten, but about one magnetic run in fifty ended in another state."}, "notes": ["A learned potential took the relaxation's first steps, and DFT finished it. No distortion of lower symmetry was looked for, except any that an order of spins or orbitals brings, so the crystal may be unstable against one.", "The hull is built from a list of measured and predicted phases of these elements, in the same method. Most of those were relaxed by a learned potential and then loosely by DFT, which in a few left the potential's cell as it was.", "In our tests the cohesive energies of 22 transition metals missed by 0.4 eV per atom on average, and a compound carries its elements' errors in proportion.", "The states at the Fermi level are averaged over about 0.1 eV.", "The formation energy is relative to hcp Y (ferromagnetic in r²SCAN, unlike the real metal; the moments lower that metal by about 40 meV per Y atom), antiferromagnetic δ-Mn (lower in r²SCAN than its usual form), fcc Rh and diamond Si.", "Our list of phases has no other structure of this formula, so none was compared.", "r²SCAN can give a metal moments that are too large, or that the real one lacks, and can choose the wrong order."], "caution": "Some of these results are doubtful; see the notes after them.", "values": {"formation_energy_eV_per_atom": -0.939, "energy_above_hull_meV_per_atom": 0, "cohesive_energy_eV_per_atom": 5.36, "band_gap_eV": 0.0, "states_at_fermi_level_per_eV_per_atom": 0.34, "unenhanced_sommerfeld_coefficient_mJ_per_K2_per_mol_of_atoms": 0.8, "density_g_per_cm3": 6.14, "volume_Å3_per_atom": 16.38, "magnetic_order": "antiferromagnetic", "kind_of_order_is_decided_in_this_method": true, "net_moment_μB_per_formula_unit": 0.0, "dimensions_of_bonding": 3, "is_polar": false, "nearest_neighbours_Å": {"Si–Si": 2.39, "Mn–Si": 2.43, "Rh–Si": 2.43, "Y–Si": 3.05}, "neighbours": {"Y": "8 Si at 3.05 Å, 4 Mn at 3.27 Å and 4 Rh at 3.27 Å", "Mn": "4 Si at 2.43 Å, 4 Rh at 2.81 Å and 4 Y at 3.27 Å", "Rh": "4 Si at 2.43 Å, 4 Mn at 2.81 Å and 4 Y at 3.27 Å", "Si": "1 Si at 2.39 Å, 2 Mn at 2.43 Å, 2 Rh at 2.43 Å and 4 Y at 3.05 Å"}, "shortest_distances_of_other_pairs_Å": {"Y–Y": 3.97, "Mn–Mn": 3.97, "Rh–Rh": 3.97}, "lowest_mixture_of_other_formulas": [{"formula": "YMn2Si2", "space_group": "I4/mmm", "share_of_atoms": 0.5, "formation_energy_eV_per_atom": -0.631, "structure_is_from": "the Materials Project"}, {"formula": "YRh2Si2", "space_group": "I4/mmm", "share_of_atoms": 0.5, "formation_energy_eV_per_atom": -1.194, "structure_is_from": "the Materials Project"}], "energy_above_that_mixture_meV_per_atom": -27}, "structure": {"cell": {"a": 3.975, "c": 10.369}, "sites": [["Y", "2a", 0, 0, 0], ["Mn", "2c", 0, 0.5, 0.25], ["Rh", "2d", 0, 0.5, 0.75], ["Si", "4e", 0, 0, 0.3845]], "relaxed_in": "r²SCAN", "before_relaxation": {"source": "a calculated one, made by putting other elements into a structure from the Materials Project or the Crystallography Open Database and relaxing it with the learned potential PET-OMat", "space_group": "I-4m2", "cell": {"a": 3.989, "c": 10.22}, "sites": [["Y", "2a", 0, 0, 0], ["Mn", "2c", 0, 0.5, 0.25], ["Rh", "2d", 0, 0.5, 0.75], ["Si", "4e", 0, 0, 0.3816]]}}, "notes_on_the_results": {"notes": ["In its magnetic order, a distortion shifts atoms by up to 0.01 Å, which is averaged out in the structure that is given."]}, "run_times": {"relaxation_and_ground_state": ["r²SCAN single point, 7 runs (spin-polarised): from 9 s (5 atoms, 128 k-points) to 22 s (10 atoms, 200 k-points, light settings) on 4 vCPUs (AMD EPYC), summing to 96 s.", "r²SCAN single point, 3 runs (10 atoms, spin-polarised): from 15 s (288 k-points, light settings) to 21 s (600 k-points) on 16 vCPUs (AMD EPYC), summing to 51 s.", "r²SCAN relaxation (5 atoms, 512 k-points, spin-polarised, 6 steps): 22 s on 4 vCPUs (AMD EPYC).", "r²SCAN relaxation, 2 runs (10 atoms, spin-polarised, 5 steps): 16 s (240 k-points) and 16 s (256 k-points) on 16 vCPUs (AMD EPYC).", "r²SCAN single point with band energies (10 atoms, 600 k-points, bands at 424 k-points, spin-polarised): 57 s on 16 vCPUs (AMD EPYC).", "Together these used 45 vCPU-minutes."]}}